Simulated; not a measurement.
{"formula": "CeNi2", "space_group": "Fd-3m", "property": "electric field gradients and quadrupole couplings", "method": {"name": "r²SCAN", "program": "our DFT code", "known_error": "In our tests on 74 crystals, 83 quadrupole couplings of various elements lay typically 10% from the measured ones, and within 25% four times in five, though small ones can be far off."}, "notes": ["The gradients are for atoms at rest. Vzz is the tensor's principal value of largest size. A coupling is the size of eQVzz/h, for the isotope's tabulated quadrupole moment Q (Stone, IAEA, INDC(NDS)-0833, 2021).", "Spin–orbit coupling is left out, which can move the gradients at and beside Ce. In our tests it moved some heavy elements' by next to nothing, and Bi's in Bi₂Se₃ by over half.", "The gradient at Ni is less sure than the known error says. In our repeats of gradients over 0.3 × 10²¹ V/m² that passed our other checks, our DFT code's and VASP's sizes differed by over a quarter at 17 of 48 sites of Ni and 12 of 44 of Ir, against 4% of all others.", "The remaining notes are on the crystal's structure and ground state.", "r²SCAN leaves the 4f electron of trivalent Ce at the Fermi level, which can make an insulator a metal. A partly filled 4f shell has several states in r²SCAN, and a calculation can end in one that is up to 0.1 eV per atom above the lowest."], "values": {"sites": {"Ce": {"Vzz_1e21_V_per_m2": 0.0}, "Ni": {"Vzz_1e21_V_per_m2": -3.17, "asymmetry": 0.0, "Vzz_axis": "along ⟨111⟩", "isotope": "61Ni", "quadrupole_coupling_size_MHz": 12.4, "highest_NQR_line_MHz": 6.2}}}, "structure": {"origin_choice": 2, "cell": {"a": 7.122}, "sites": [["Ce", "8a", 0.125, 0.125, 0.125], ["Ni", "16d", 0.5, 0.5, 0.5]], "relaxed_in": "r²SCAN", "starting_structure": "a measured one from the Crystallography Open Database"}, "ground_state": {"method": "r²SCAN", "program": "our DFT code", "energy_above_hull_meV_per_atom": 35, "magnetic_order": "none"}, "notes_on_the_results": {"notes": ["Among the atoms of Ni, Vzz lies along 4 different directions.", "By Löwdin's projections, Ni's d orbitals hold 8.80 electrons, and dxy + dx²−y² − (dxz + dyz)/2 − dz² is +0.05, with z along the axis of Vzz. These counts move charge from anions to cations, so they compare only between sites with like neighbours, and to about 0.03 electron. A positive imbalance makes Vzz more positive, but uneven p orbitals, which aren't counted, often outweigh it."]}, "run_times": {"this_property": ["Our DFT code, r²SCAN single point with electric field gradients, 2 runs (6 atoms): 29 s (13×13×13 k-mesh) and 48 s (16×16×16 k-mesh) on 4 vCPUs (AMD EPYC).", "Our DFT code, r²SCAN single point (6 atoms, 1,024 k-points): 17 s on 4 vCPUs (AMD EPYC).", "Together these used 6.3 vCPU-minutes."]}}